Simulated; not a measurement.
{"formula": "Y2Mg17", "space_group": "R-3m", "property": "orbital make-up of the electronic states", "method": {"name": "r²SCAN, with Löwdin's projections of the states", "program": "our DFT code", "known_error": "In our tests on 61 crystals, our DFT code and VASP agreed within 0.05 eV on a centre and 1 point on a share nine times in ten, but another choice of orbitals often changes a share by 10 to 60% of itself, and typically moves a centre by 0.1 eV, or by 0.3 for an early metal's d and 0.7 for a metal's p."}, "notes": ["Our DFT code projects the states on free atoms' orbitals, made orthogonal by Löwdin's method, and our own script averages over energy, so counts and shares are approximate.", "A shell's centre is the mean energy of the middle 80% of its filled states, over all its element's atoms, and its marks are the means around their 10% and 90% points. Its count includes its share of the bonds, so a formally empty shell has one too.", "Energies are from the Fermi level, and states are counted down to −17 eV. A shell may have gaps between its marks, so its centre is a mean and needn't be a level. Weight in a distant band can pull a mark far out, and the centre too.", "Densities of states are of both spins, and are converged to about 5%, except beside narrow peaks and in dips. Those at the Fermi level are averaged over about 0.1 eV, so beside a steep edge they take in its tail.", "The d shell of Y is wide enough to take in part of the neighbours' states, so its weight in the filled states and at the Fermi level can be too high."], "caution": "Some of these results are doubtful; see the notes after them.", "structure": {"cell": {"a": 10.183, "c": 15.167}, "sites": [["Y", "6c", 0, 0, 0.3295], ["Mg", "6c", 0, 0, 0.0992], ["Mg", "9d", 0.5, 0, 0.5], ["Mg", "18f", 0.3044, 0, 0], ["Mg", "18h", 0.1628, 0.8372, 0.4855]], "relaxed_in": "r²SCAN", "starting_structure": "a calculated one from the Alexandria database"}, "values": {"filled_shells": {"Y 4d": {"electrons_per_atom": 2.7, "centre_eV": -1.11, "lower_mark_eV": -3.2, "upper_mark_eV": -0.2}}, "states_at_the_fermi_level_per_eV_per_atom": 0.39, "mean_states_per_eV_per_atom_in_ranges_from_the_fermi_level": {"−1.5 to 0 eV": 0.5, "−0.3 to 0 eV": 0.5, "0 to 0.3 eV": 0.31, "0 to 1.5 eV": 0.49}, "shares_at_the_fermi_level_percent": {"Y 4d": 34, "the rest": 66}, "states_at_the_fermi_level_per_eV_per_atom_of_its_element": {"Y 4d": 1.27}}, "ground_state": {"method": "r²SCAN", "program": "our DFT code", "energy_above_hull_meV_per_atom": 14, "magnetic_order": "none"}, "notes_on_the_results": {"notes": ["Within 1.5 eV of the Fermi level the density of states, per eV and atom and averaged over about 0.1 eV, is highest (0.78) at +1.25 eV. Within 1.5 eV of the Fermi level it is lowest (0.28) at +0.15 eV.", "The rest of the states lies in shells that aren't named, such as most elements' outer s, or in no orbital, as between the atoms. At the Fermi level it is so large that the named shells are a poor description. Most metals' empty p shells aren't projected on, so their neighbours' counts and shares take in part of that weight."]}, "run_times": {"this_property": ["Our DFT code, r²SCAN single point with density of states (19 atoms, 5×5×5 k-mesh, 9×9×9 k-mesh for the density of states): 27 s on 16 vCPUs (AMD EPYC)."]}}